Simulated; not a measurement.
{"formula": "Sr2CoIrO6", "space_group": "P-1", "property": "phonon spectrum", "method": {"name": "harmonic phonons by finite displacements in r²SCAN+U", "program": "Our DFT code for the forces and phonopy 4.13 for the interpolation, with our own scripts for the force constants and sums", "known_error": "In our tests of r²SCAN, 11 of 136 crystals with a measured structure had an imaginary mode, and in 7 crystals whose lowest mode was at 20i to 73i cm⁻¹, VASP's lay within 9 cm⁻¹ of it."}, "notes": ["The force constants are from frozen waves at 8 distinct wavevectors, on a superlattice that is at least 11 Å across.", "The LO–TO splitting is from Born charges and ε∞ found by perturbation theory in our DFT code with PBEsol+U, on the crystal as relaxed in PBEsol+U, with a U of 3.32 eV on Co and 2.5 eV on Ir, so the longitudinal modes and the highest frequency are less sure than the rest.", "The zone's boundary is listed only where a wave doubles the cell.", "The dispersion's lines are in the reciprocal axes of the conventional cell, and run from Γ up to the wave that doubles the primitive cell. A point with * is interpolated, which is least sure for the lowest branches, and can make a real mode imaginary. At ζ = 0 the longitudinal modes have their shift for that direction.", "A negative frequency is an imaginary one.", "Wavevectors q are in the reciprocal axes of the conventional cell.", "The values leave out spin–orbit coupling.", "The remaining notes are on the crystal's structure and ground state.", "With spin–orbit coupling a gap in r²SCAN+U is usually too narrow, so it needn't be nearer the real one than the gap without.", "The magnetic orders were compared without spin–orbit coupling, which is strong on Ir, and can change which is lowest.", "r²SCAN+U can choose the wrong magnetic order, or give one to a crystal that really has none."], "caution": "Some of these results are doubtful; see the notes after them.", "values": {"has_imaginary_modes": true, "most_imaginary_frequency_cm-1": -17, "most_imaginary_at": "q = (1/2, 0, 1/2)", "highest_frequency_cm-1": 739, "optical_frequencies_at_gamma_cm-1": [67, 87, 128, 132, 133, 139, 148, 153, 197, 205, 219, 234, 253, 296, 324, 337, 339, 361, 381, 390, 406, 560, 573, 606, 621, 628, 735], "frequencies_at_zone_boundary_cm-1": {"q = (1/2, 0, 1/2)": [-17, 78, 97, 111, 112, 119, 133, 143, 148, 151, 199, 206, 212, 235, 259, 276, 324, 327, 330, 356, 360, 381, 425, 426, 565, 605, 623, 631, 681, 699], "q = (0, 0, 1/2)": [61, 82, 95, 101, 104, 119, 128, 132, 157, 168, 180, 206, 216, 232, 236, 251, 314, 317, 322, 360, 366, 384, 423, 426, 540, 558, 611, 621, 722, 728], "q = (1/2, 0, 0)": [67, 76, 86, 106, 112, 119, 140, 145, 146, 168, 172, 209, 219, 223, 223, 262, 302, 331, 345, 351, 351, 372, 429, 429, 540, 560, 613, 623, 717, 724], "q = (1/2, 1/2, 0)": [69, 87, 92, 98, 107, 123, 124, 133, 142, 163, 207, 215, 228, 230, 246, 263, 310, 331, 334, 348, 371, 378, 419, 425, 546, 610, 620, 631, 674, 714], "q = (1/2, 1/2, 1/2)": [72, 87, 90, 103, 104, 122, 141, 160, 162, 166, 182, 210, 214, 232, 253, 267, 286, 310, 360, 361, 368, 382, 405, 411, 545, 556, 614, 630, 715, 724], "q = (0, 1/2, 0)": [73, 81, 82, 108, 112, 126, 143, 152, 161, 164, 185, 211, 216, 230, 251, 260, 285, 319, 358, 360, 366, 381, 410, 411, 545, 558, 614, 631, 717, 724], "q = (0, 1/2, 1/2)": [90, 91, 93, 100, 102, 117, 125, 130, 143, 168, 204, 216, 227, 231, 244, 266, 310, 327, 338, 344, 367, 374, 421, 427, 559, 613, 618, 626, 671, 714]}, "dispersion_cm-1": {"(ζ, 0, 0)": {"ζ = 0": [0, 0, 0, 67, 87, 128, 133, 135, 139, 148, 158, 197, 205, 230, 237, 254, 296, 324, 337, 339, 381, 390, 398, 406, 560, 573, 606, 626, 677, 735], "ζ = 1/4*": [44, 53, 92, 104, 119, 122, 127, 134, 135, 141, 144, 205, 213, 230, 243, 254, 304, 327, 333, 338, 374, 383, 413, 420, 551, 563, 611, 625, 692, 734], "ζ = 1/2": [67, 76, 86, 106, 112, 119, 140, 145, 146, 168, 172, 209, 219, 223, 223, 262, 302, 331, 345, 351, 351, 372, 429, 429, 540, 560, 613, 623, 717, 724]}, "(0, ζ, 0)": {"ζ = 0": [0, 0, 0, 67, 87, 131, 133, 139, 146, 148, 154, 205, 206, 222, 239, 257, 296, 326, 338, 358, 378, 381, 390, 406, 560, 573, 615, 626, 675, 735], "ζ = 1/4*": [50, 52, 90, 104, 115, 125, 130, 139, 140, 149, 162, 211, 215, 225, 243, 260, 299, 319, 344, 355, 378, 386, 399, 405, 552, 564, 615, 629, 691, 735], "ζ = 1/2": [73, 81, 82, 108, 112, 126, 143, 152, 161, 164, 185, 211, 216, 230, 251, 260, 285, 319, 358, 360, 366, 381, 410, 411, 545, 558, 614, 631, 717, 724]}, "(0, 0, ζ)": {"ζ = 0": [0, 0, 0, 67, 87, 128, 133, 138, 139, 148, 157, 197, 205, 220, 241, 253, 296, 324, 337, 356, 381, 390, 406, 408, 560, 573, 606, 622, 683, 735], "ζ = 1/4*": [46, 49, 98, 101, 105, 115, 125, 131, 136, 151, 153, 208, 211, 234, 242, 249, 300, 324, 328, 357, 373, 391, 413, 417, 549, 562, 614, 619, 698, 736], "ζ = 1/2": [61, 82, 95, 101, 104, 119, 128, 132, 157, 168, 180, 206, 216, 232, 236, 251, 314, 317, 322, 360, 366, 384, 423, 426, 540, 558, 611, 621, 722, 728]}}, "density_of_states": {"bin_width_cm-1": 40, "percent_of_modes": [0, 4, 14, 13, 5, 11, 6, 4, 9, 7, 6, 0, 0, 3, 3, 7, 0, 4, 2], "percent_imaginary": "<0.1"}, "mean_frequency_cm-1": null, "zero_point_energy_meV_per_atom": null, "vibrational_entropy_J_per_K_mol_atoms": null, "isochoric_heat_capacity_J_per_K_mol_atoms": null}, "structure": {"cell": {"a": 5.558, "b": 5.578, "c": 5.565, "alpha": 59.8, "beta": 61.1, "gamma": 60.28}, "sites": [["Sr", "2i", 0.253, 0.2493, 0.2485], ["Co", "1a", 0, 0, 0], ["Ir", "1h", 0.5, 0.5, 0.5], ["O", "2i", 0.1966, 0.7323, 0.3171], ["O", "2i", 0.285, 0.7167, 0.7659], ["O", "2i", 0.2963, 0.2211, 0.7736]], "relaxed_in": "r²SCAN+U (U = 2.3 eV on Co)", "starting_structure": "a calculated one, made by putting other elements into a structure from the Materials Project or the Crystallography Open Database and relaxing it with the learned potential PET-OMat"}, "ground_state": {"method": "r²SCAN+U", "program": "our DFT code", "energy_above_hull_meV_per_atom": 0, "magnetic_order": "antiferromagnetic"}, "notes_on_the_results": {"notes": ["There are imaginary modes at 1 of the 8 wavevectors that were calculated. The lowest calculated mode is 17i cm⁻¹ at q = (1/2, 0, 1/2). It has 52% of its kinetic energy on O and 48% on Sr. O moves furthest. So the crystal would probably distort at 0 K, unless zero-point motion prevents it. Heat can make such a structure stable, which harmonic phonons can't show.", "The optical frequencies at Γ are without the shift of the longitudinal modes, which takes none above the highest.", "The sums over the modes don't count as values, since they need every mode to be real. With every imaginary mode taken as a real one of the same size, the sums over the zone give a mean frequency of 306 cm⁻¹, a zero-point energy of 57.0 meV per atom, and at 298 K an entropy of 23.3 and a heat capacity of 20.2 J/(K·mol of atoms). The lowest gap in the spectrum runs from 432 to 540 cm⁻¹.", "The forces are those of its calculated antiferromagnetic order at 0 K.", "The remaining notes are on the crystal's structure and ground state.", "The crystal has moments on Ir, which has no U, and in our tests on such compounds the gap in r²SCAN+U was typically a third of HSE06's."]}, "run_times": {"this_property": ["Our DFT code, r²SCAN+U single point, 151 runs (spin-polarised): from 46 s (20 atoms, 256 k-points) to 3.8 min (40 atoms, 128 k-points) on 16 vCPUs (AMD EPYC), summing to 5.8 h.", "Our DFT code, PBEsol+U single point, 4 runs (20 atoms, spin-polarised): from 10 s (24 k-points, light settings) to 21 s (36 k-points) on 4 vCPUs (AMD EPYC), summing to 58 s.", "Our DFT code, PBEsol+U single point (20 atoms, 192 k-points, spin-polarised): 26 s on 16 vCPUs (AMD EPYC).", "Our DFT code, PBEsol+U search for the lowest filling of the orbitals, 2 runs (20 atoms, 12 k-points, spin-polarised, light settings): 13 to 63 s each on 4 vCPUs (AMD EPYC).", "Our DFT code, PBEsol+U relaxation, 2 runs (20 atoms, spin-polarised): 32 s (150 k-points, 2 steps) and 62 s (72 k-points, 12 steps) on 16 vCPUs (AMD EPYC).", "Our DFT code, PBEsol+U single point with band energies, 2 runs (20 atoms, 150 k-points, spin-polarised): 21 s (bands at 44 k-points) and 43 s (bands at 276 k-points) on 16 vCPUs (AMD EPYC).", "Our DFT code, PBEsol+U DFPT permittivity and Born charges with their ground state (20 atoms, 150 k-points, further k-points of its own for the field's response, spin-polarised): 5.2 min on 16 vCPUs (AMD EPYC).", "phonopy, phonon spectrum and thermal properties from given force constants (10 atoms): 5 s on 4 vCPUs (Intel Xeon).", "phonopy, phonon density of states from given force constants (10 atoms): 3 s on 4 vCPUs (Intel Xeon).", "phonopy, phonon dispersion from given force constants (10 atoms): 1 s on 4 vCPUs (Intel Xeon).", "Together these used 95 vCPU-hours."]}}